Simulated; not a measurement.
{"formula": "TbRu2P2", "space_group": "I4/mmm", "property": "relaxed structure and formation energy", "method": {"name": "r²SCAN", "program": "our DFT code", "known_error": "On compounds of trivalent lanthanides with 4f in the core in our tests, it missed measured volumes by 1.5% and five formation enthalpies by 0.1 eV per atom on average. Its competing phases and elements may have used one too. Put on one zero, their energies agreed within 0.13 meV per atom in nine of ten, but about one magnetic run in fifty ended in another state."}, "notes": ["A learned potential took the relaxation's first steps, and DFT finished it. No distortion of lower symmetry was looked for, except any that an order of spins or orbitals brings, so the crystal may be unstable against one.", "The hull is built from a list of measured and predicted phases of these elements, in the same method. Most of those were relaxed by a learned potential and then loosely by DFT, which in a few left the potential's cell as it was.", "The states at the Fermi level are averaged over about 0.1 eV.", "Our list of phases has no other structure of this formula, so none was compared.", "Tb is calculated as trivalent, with its 4f electrons held in the core, so their moment and levels are left out. Its PAW file is pslibrary's, regenerated with an added f projector that was set by agreement with VASP.", "Holding 4f in the core leaves false steps in formation energy from one lanthanide to the next. The energy above the hull mostly cancels these steps. A frozen 4f shell overstates the lanthanides' contraction. In our r²SCAN tests against measured cells, insulators' volumes were typically 2% too large with Pr or Nd and 1 to 2% too small with Dy to Tm, against 0.5% too large with Y, La or Lu."], "structure": {"cell": {"a": 4.033, "c": 9.575}, "sites": [["Tb", "2a", 0, 0, 0], ["Ru", "4d", 0, 0.5, 0.25], ["P", "4e", 0, 0, 0.3739]], "relaxed_in": "r²SCAN", "before_relaxation": {"source": "a calculated one from the Materials Project", "space_group": "I4/mmm", "cell": {"a": 4.038, "c": 9.556}, "sites": [["Tb", "2a", 0, 0, 0], ["Ru", "4d", 0, 0.5, 0.25], ["P", "4e", 0, 0, 0.374]]}}, "values": {"formation_energy_eV_per_atom": -1.148, "energy_above_hull_meV_per_atom": 0, "band_gap_eV": 0.0, "states_at_fermi_level_per_eV_per_atom": 0.37, "unenhanced_sommerfeld_coefficient_mJ_per_K2_per_mol_of_atoms": 0.88, "density_g_per_cm3": 9.02, "volume_Å3_per_atom": 15.57, "magnetic_order_without_4f_moments": "none", "dimensions_of_bonding": 3, "is_polar": false, "nearest_neighbours_Å": {"Ru–P": 2.34, "Tb–P": 3.1}, "neighbours": {"Tb": "8 P at 3.10 Å and 8 Ru at 3.13 Å [2 more P at 3.58 Å]", "Ru": "4 P at 2.34 Å, 4 Ru at 2.85 Å and 4 Tb at 3.13 Å [RuP₄ tetrahedron, angles 105 to 119°]", "P": "4 Ru at 2.34 Å, 1 P at 2.41 Å and 4 Tb at 3.10 Å"}, "lowest_mixture_of_other_formulas": [{"formula": "Tb5Ru19P12", "space_group": "P-62m", "share_of_atoms": 0.697, "formation_energy_eV_per_atom": -0.947, "structure_is_from": "the Materials Project"}, {"formula": "TbP", "space_group": "Fm-3m", "share_of_atoms": 0.206, "formation_energy_eV_per_atom": -1.874, "structure_is_from": "the Materials Project"}, {"formula": "RuP2", "space_group": "Pnnm", "share_of_atoms": 0.097, "formation_energy_eV_per_atom": -0.69, "structure_is_from": "the Materials Project"}], "energy_above_that_mixture_meV_per_atom": -35}, "notes_on_the_results": {"notes": ["The formation energy is relative to hcp Tb (taken without spin, though weak 5d moments would lower it by about 20 meV per atom), hcp Ru and black P (measured enthalpies usually start from red P or else from white P, which lies higher).", "The relaxed crystal is itself among the listed phases, one from the Materials Project, and the Materials Project or the COD lists a sample in its space group.", "No lower state came from starting with parallel spins."]}, "run_times": {"relaxation_and_ground_state": ["The learned potential PET-OMat, first guess at the structure, which DFT may not use (5 atoms): 8 s on 4 vCPUs (AMD EPYC).", "Our DFT code, r²SCAN single point, 5 runs (5 atoms): from 5 s (400 k-points, light settings) to 8 s (1,152 k-points) on 4 vCPUs (AMD EPYC), summing to 31 s.", "Our DFT code, r²SCAN relaxation, 2 runs (5 atoms): 12 s (512 k-points, 6 steps) and 12 s (1,152 k-points, 5 steps) on 4 vCPUs (AMD EPYC).", "Our DFT code, r²SCAN single point with band energies (5 atoms, 576 k-points, bands at 284 k-points): 11 s on 4 vCPUs (AMD EPYC).", "Together these used 4.9 vCPU-minutes."]}}